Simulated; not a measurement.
{"formula": "Y3Al5O12", "space_group": "Ia-3d", "property": "a dopant's or impurity's charge states, levels and formation energy", "of": {"defect": "La on Al's site", "site": ["Al", "16a", 0, 0, 0]}, "series": ["Guests on Al's site in Y3Al5O12 (Ia-3d)", "La on Al's site in different crystals"], "results": {"r²SCAN": {"method": {"name": "r²SCAN supercell at one k-point, searched from several starting structures in PBEsol, corrected for its size, and set against HSE06's band edges, with the energies of the states that are stable or nearly so from a larger supercell of 160 atoms", "program": "VASP 6.6.1 for the supercells and the alignment of the band edges, and our DFT code for the host's permittivities, gap in HSE06 and competing phases, with our own scripts for the search, the relaxations and the size correction", "known_error": "As it's run here, against 16 measured levels of s and p elements on a site (12 in Si or Ge), this method was 0.09 eV off on average, or 7% of the gap (34% at worst), where guessing mid-gap is 31% off. That passed our mark. It gave no value for 2 more. The tests of the method as it's run here weren't blind: the calculation, and our rules for which values count, were refined after results on those cases had been seen, though nothing was fitted to them. Localised holes have come out as much as 0.8 eV too deep, which for Zn in Ga₂O₃ was 108% of the measured depth. Formation energies were checked only for 8 interstitial 3d metals in Si, and were 0.43 eV (16%) from measured ones on average, and mostly too low.", "formation_energies": "They are VASP's, all raised by 0.02 eV, which is our DFT code's difference from it on single points at a charge of 0, each with its own elements. That is because VASP's PAW files here are lighter."}, "values": {"host_band_gap_in_HSE06_eV": 6.25, "stable_charges": [1, 0], "further_charges_may_be_stable": true, "transition_levels": [{"charges": "+1/0", "rests_on": "the carrier's orbital in the distorted cell without it, which avoids self-interaction", "above_valence_band_eV": 0.96, "below_conduction_band_eV": 5.3, "kind": "hole localised at the defect"}], "formation_energy_with_fermi_level_at_valence_band_top_eV": {"+1": 2.11, "0": 3.07}, "formation_energy_with_fermi_level_in_mid_gap_eV": 3.07, "growth_for_these_energies": {"favours_the_defect": "most", "chemical_potentials_from_elements_at_0_K_eV": {"La": -7.91, "Al": -6.85}, "in_equilibrium_with": ["solid LaAlO₃ from the Materials Project", "solid YAlO₃ from the Materials Project"]}, "unpaired_electrons": {"+1": 1, "0": 0}, "capture_of_a_carrier": {"charge_before": 1, "captures": "electron", "zero_phonon_line_eV": 5.3, "relaxation_energy_eV": 1.44, "mean_phonon_energy_meV": 64, "huang_rhys_factor": 22.5, "classical_barrier_to_nonradiative_capture_eV": 2.59, "emission_peak_if_radiative_eV": 3.86, "emission_width_at_300_K_eV": 0.78}}, "bader_charges": {"method": "Bader's partition of r²SCAN's density in our DFT code, on VASP's structures and spins, in units of e. They are usually much smaller than formal charges.", "doubt": "For this defect, or for many in silicon, our DFT code warned of the partition, or left some electrons in basins without a nucleus. So all these charges may be far off.", "by_the_cell's_charge": {"0": {"guest": 2.08, "atom_that_it_replaces": 2.61, "nearest_neighbours": [{"element": "O", "count": 6, "mean_charge": -1.55, "in_the_perfect_crystal": -1.64}]}, "−1": {"guest": 2.02, "atom_that_it_replaces": 2.61, "nearest_neighbours": [{"element": "O", "count": 6, "mean_charge": -1.56, "in_the_perfect_crystal": -1.64}]}}}, "second_code": {"method": "Our DFT code repeated the stable states in r²SCAN as single points on VASP's structures and spins, with its own PAW files and its own energies of the elements. It then searched each for a lower electronic state, with the spin free and the atoms held. The structures, the band edges, any change in a larger supercell and any hydrogen-like estimate are taken from the first calculation, so those aren't checked. For a localised carrier only the closed shell at its structure was repeated, since its energy is taken from that.", "levels_above_valence_band": {"(+1/0)": {"VASP_eV": 0.96, "dft_eV": 0.95, "difference_as_percent_of_the_gap": -0.2}}, "formation_energy_from_the_elements_in_mid_gap": {"VASP_eV": 1.99, "dft_eV": 2.01, "difference_as_percent": 0.9}, "search_by_charge": {"0": "It found no state more than 0.05 eV lower.", "−1": "It found no state more than 0.05 eV lower."}}}, "HSE06": {"method": {"name": "HSE06 supercell at one k-point, with the atoms relaxed from where r²SCAN left them after a search in PBEsol, and also from where the other hybrid did, and corrected for its size, with r²SCAN's changes of energy in a larger supercell of 160 atoms", "program": "Our DFT code, after the semilocal runs in VASP 6.6.1, with our own scripts for the search, the relaxations and the size correction", "known_error": "As it's run here, against 18 measured levels of s and p elements on a site (13 in Si or Ge), this method was 0.08 eV off on average, or 9% of the gap (36% at worst), and mostly too high, where guessing mid-gap is 32% off. That passed our mark. The tests of the method as it's run here weren't blind: the calculation, and our rules for which values count, were refined after results on those cases had been seen, though nothing was fitted to them. It usually binds a localised hole less deeply than the study in r²SCAN does."}, "values": {"host_band_gap_eV": 6.28, "stable_charges": null, "transition_levels": [{"charges": "+1/0", "above_valence_band_eV": 0.39, "below_conduction_band_eV": 5.89}, {"charges": "0/-1", "above_valence_band_eV": null, "below_conduction_band_eV": null}], "capture_of_a_carrier": {"charge_before": 1, "captures": "electron", "zero_phonon_line_eV": 5.89, "relaxation_energy_eV": 1.5, "mean_phonon_energy_meV": 65, "huang_rhys_factor": 23.1, "classical_barrier_to_nonradiative_capture_eV": 3.21, "emission_peak_if_radiative_eV": 4.39, "emission_width_at_300_K_eV": 0.8}}}, "DD-RSH-CAM": {"method": {"name": "DD-RSH-CAM supercell at one k-point, with the atoms relaxed from where r²SCAN left them after a search in PBEsol, and corrected for its size, with r²SCAN's changes of energy in a larger supercell of 160 atoms", "program": "Our DFT code, after the semilocal runs in VASP 6.6.1, with our own scripts for the search, the relaxations and the size correction", "known_error": "As it's run here, against 16 measured levels of s and p elements on a site (13 in Si or Ge), this method was 0.10 eV off on average, or 10% of the gap (42% at worst), and mostly too high, where guessing mid-gap is 31% off. That passed our mark. It gave no value for 2 more. The tests of the method as it's run here weren't blind: the calculation, and our rules for which values count, were refined after results on those cases had been seen, though nothing was fitted to them. Localised holes have come out over 1 eV too deep, which for Li in MgO is over 150% of the measured depth."}, "values": {"host_band_gap_eV": 8.08, "stable_charges": null, "transition_levels": [{"charges": "+2/+1", "above_valence_band_eV": 1.26, "below_conduction_band_eV": 6.82}, {"charges": "+1/0", "above_valence_band_eV": 1.59, "below_conduction_band_eV": 6.49}, {"charges": "0/-1", "above_valence_band_eV": null, "below_conduction_band_eV": null}, {"charges": "-1/-2", "above_valence_band_eV": null, "below_conduction_band_eV": null}], "capture_of_a_carrier": {"charge_before": 1, "captures": "electron", "zero_phonon_line_eV": 6.49, "relaxation_energy_eV": 1.79, "mean_phonon_energy_meV": 64, "huang_rhys_factor": 28.0, "classical_barrier_to_nonradiative_capture_eV": 3.08, "emission_peak_if_radiative_eV": 4.7, "emission_width_at_300_K_eV": 0.87}}}}, "formation_energy_from_the_elements_in_mid_gap": {"about": "The guest comes from its element at 0 K, and any atom that it replaces returns to its own, so no compound limits their chemical potentials. The Fermi level is in the middle of HSE06's gap, and each method has its own lowest charge there. The elements have r²SCAN's structures and magnetic orders in each method, but for weak moments and moves worth under 0.05 eV, and any change that r²SCAN found in a larger supercell is added in each. Unless it's noted otherwise, the r²SCAN and rev-vdW-DF2 values are VASP's, shifted by our DFT code's difference from it on single points in r²SCAN. The HSE06 value comes from the same code and supercells as its levels, with no dispersion forces. The rev-vdW-DF2 value comes from single points in VASP on r²SCAN's structures and spins, at each charge within 0.5 eV of the lowest in r²SCAN. HSE06's and rev-vdW-DF2's formation energies haven't been checked against measurements. HSE06's value rests on elemental La, and a hybrid is poorly suited to a metal with partly filled d bands.", "r²SCAN": {"program": "VASP, shifted towards our DFT code", "charge": 0, "energy_eV": 2.01}, "HSE06": {"program": "our DFT code", "charge": 0, "energy_eV": 1.84, "by_charge_with_fermi_level_at_valence_band_top_eV": {"+1": 1.45, "0": 1.84}}, "rev-vdW-DF2": {"program": "VASP, shifted towards our DFT code", "charge": 0, "energy_eV": 2.02}, "agreement": {"on_the_sign": "they agree", "spread_eV": 0.18, "spread_as_percent_of_the_mean_size": 9}}, "explaining_quantities": {"about": "These are for the first supercell, and the charges that came out stable, except those whose energy is only an estimate. Each functional relaxes from the last one's structure, and stops once it's predicted to gain under 8 meV more (16 in r²SCAN, after its first step), so distances may be a few hundredths of an Å off its own minimum, or still the last one's. One k-point can split bonds that should be equal, by as much as 6% for a soft centre in a narrow gap, and so a splitting of that size doesn't show a real distortion. A guest's move off its site may be false too. Orbitals are Kohn–Sham ones at the supercell's one k-point, which misses the band edges, and count from that functional's own valence-band top with no correction for the cell's charge, so they aren't transition levels. The nearest atoms needn't all be bonded.", "host_band_edges_on_r²SCAN's_structure_with_the_mean_potentials_aligned": {"r²SCAN": {"valence_band_top_eV": 0.0, "conduction_band_bottom_eV": 5.12}, "HSE06": {"valence_band_top_eV": -0.83, "conduction_band_bottom_eV": 5.42}}, "host_static_permittivity_in_r²SCAN_principal_values": [11.2, 11.2, 11.2], "r²SCAN": {"moments_and_shares": "within VASP's atomic spheres", "nearest_atoms_of_the_replaced_atom_Å": {"O": [1.92, 1.92, 1.92, 1.92, 1.92, 1.92]}, "by_charge": {"+1": {"nearest_atoms_Å": {"O": [2.28, 2.29, 2.3, 2.3, 2.31, 2.36]}, "guest_off_its_site_Å": 0.19, "largest_move_of_a_host_atom_Å": 0.65, "percent_of_the_trapped_carrier_on_the_guest": 3}, "0": {"nearest_atoms_Å": {"O": [2.31, 2.31, 2.31, 2.31, 2.31, 2.31]}, "guest_off_its_site_Å": 0.0, "largest_move_of_a_host_atom_Å": 0.41, "the_cell's_moment_μB": 0, "highest_filled_orbital": {"eV": 0.15, "percent_on_the_guest": 4}, "lowest_empty_orbital": {"eV": 5.34, "percent_on_the_guest": 3}}, "-1": {"is_settled": false, "nearest_atoms_Å": {"O": [2.29, 2.29, 2.29, 2.32, 2.32, 2.32]}, "guest_off_its_site_Å": 0.09, "largest_move_of_a_host_atom_Å": 0.43, "the_cell's_moment_μB": 1, "moment_on_the_guest_μB": 0.05, "highest_filled_orbital": {"eV": 4.69, "percent_on_the_guest": 8}, "lowest_empty_orbital": {"eV": 5.38, "percent_on_the_guest": 3}}}}, "HSE06": {"moments_and_shares": "Hirshfeld's and Voronoi's, in our DFT code", "nearest_atoms_of_the_replaced_atom_Å": {"O": [1.93, 1.93, 1.92, 1.93, 1.93, 1.93]}, "by_charge": {"+2": {"is_settled": false, "nearest_atoms_Å": {"O": [2.27, 2.29, 2.29, 2.3, 2.37, 2.39]}, "guest_off_its_site_Å": 0.16, "largest_move_of_a_host_atom_Å": 0.63, "the_cell's_moment_μB": 2, "moment_on_the_guest_μB": 0.03, "highest_filled_orbital": {"eV": -0.05, "percent_on_the_guest": 4}, "lowest_empty_orbital": {"eV": 1.64, "percent_on_the_guest": 2}}, "+1": {"is_settled": false, "nearest_atoms_Å": {"O": [2.27, 2.28, 2.3, 2.3, 2.3, 2.37]}, "guest_off_its_site_Å": 0.18, "largest_move_of_a_host_atom_Å": 0.64, "the_cell's_moment_μB": 1, "moment_on_the_guest_μB": 0.02, "highest_filled_orbital": {"eV": 0.06, "percent_on_the_guest": 4}, "lowest_empty_orbital": {"eV": 1.88, "percent_on_the_guest": 2}}, "0": {"is_settled": false, "nearest_atoms_Å": {"O": [2.29, 2.29, 2.29, 2.29, 2.29, 2.29]}, "guest_off_its_site_Å": 0.0, "largest_move_of_a_host_atom_Å": 0.39, "the_cell's_moment_μB": 0, "highest_filled_orbital": {"eV": 0.14, "percent_on_the_guest": 4}, "lowest_empty_orbital": {"eV": 6.52, "percent_on_the_guest": 1}}, "-1": {"is_settled": false, "nearest_atoms_Å": {"O": [2.29, 2.29, 2.29, 2.31, 2.31, 2.31]}, "guest_off_its_site_Å": 0.08, "largest_move_of_a_host_atom_Å": 0.43, "the_cell's_moment_μB": 1, "moment_on_the_guest_μB": 0.1, "highest_filled_orbital": {"eV": 5.22, "percent_on_the_guest": 5}, "lowest_empty_orbital": {"eV": 6.55, "percent_on_the_guest": 1}}}}, "DD-RSH-CAM": {"moments_and_shares": "Hirshfeld's and Voronoi's, in our DFT code", "nearest_atoms_of_the_replaced_atom_Å": {"O": [1.92, 1.92, 1.92, 1.92, 1.92, 1.92]}, "by_charge": {"+2": {"is_settled": false, "nearest_atoms_Å": {"O": [2.23, 2.27, 2.29, 2.3, 2.35, 2.44]}, "guest_off_its_site_Å": 0.19, "largest_move_of_a_host_atom_Å": 0.64, "the_cell's_moment_μB": 2, "moment_on_the_guest_μB": 0.03, "highest_filled_orbital": {"eV": 0.0, "percent_on_the_guest": 4}, "lowest_empty_orbital": {"eV": 3.75, "percent_on_the_guest": 4}}, "+1": {"is_settled": false, "nearest_atoms_Å": {"O": [2.28, 2.29, 2.3, 2.31, 2.31, 2.37]}, "guest_off_its_site_Å": 0.17, "largest_move_of_a_host_atom_Å": 0.64, "the_cell's_moment_μB": 1, "moment_on_the_guest_μB": 0.01, "highest_filled_orbital": {"eV": 0.08, "percent_on_the_guest": 4}, "lowest_empty_orbital": {"eV": 4.47, "percent_on_the_guest": 1}}, "0": {"is_settled": false, "nearest_atoms_Å": {"O": [2.29, 2.29, 2.29, 2.29, 2.29, 2.29]}, "guest_off_its_site_Å": 0.0, "largest_move_of_a_host_atom_Å": 0.39, "the_cell's_moment_μB": 0, "highest_filled_orbital": {"eV": 0.14, "percent_on_the_guest": 4}, "lowest_empty_orbital": {"eV": 8.33, "percent_on_the_guest": 1}}, "-1": {"is_settled": false, "nearest_atoms_Å": {"O": [2.29, 2.29, 2.29, 2.32, 2.32, 2.32]}, "guest_off_its_site_Å": 0.09, "largest_move_of_a_host_atom_Å": 0.44, "the_cell's_moment_μB": 1, "moment_on_the_guest_μB": 0.1, "highest_filled_orbital": {"eV": 5.86, "percent_on_the_guest": 5}, "lowest_empty_orbital": {"eV": 8.37, "percent_on_the_guest": 1}}, "-2": {"is_settled": false, "nearest_atoms_Å": {"O": [2.31, 2.31, 2.31, 2.31, 2.31, 2.31]}, "guest_off_its_site_Å": 0.0, "largest_move_of_a_host_atom_Å": 0.4, "the_cell's_moment_μB": 2, "moment_on_the_guest_μB": 0.16, "highest_filled_orbital": {"eV": 6.0, "percent_on_the_guest": 2}, "lowest_empty_orbital": {"eV": 8.41, "percent_on_the_guest": 3}}}}}, "structure": {"host": {"relaxed_in": "r²SCAN", "relaxed_by": "our DFT code", "cell": {"a": 12.01}, "sites": [["Y", "24c", 0.125, 0, 0.25], ["Al", "16a", 0, 0, 0], ["Al", "24d", 0.375, 0, 0.25], ["O", "96h", 0.0307, 0.0504, 0.649]], "starting_structure": "a measured one from the Crystallography Open Database"}, "defect_in_r²SCAN": {"supercell_vectors_Å": [[6.005, 6.005, -6.005], [6.005, 6.005, 6.005], [6.005, -6.005, -6.005]], "the_16_nearest_atoms_from_the_guest_by_charge_Å": {"+1": [["O", 2.03, -0.3, 0.99], ["O", 0.71, 2.16, -0.22], ["O", -2.16, 0.42, -0.68], ["O", -0.93, -2.05, 0.48], ["O", -0.49, 0.8, 2.11], ["O", 0.11, -0.96, -2.16], ["Al", 1.36, -0.04, -3.09], ["Al", 3.04, -1.47, 0.17], ["Y", 3.03, 1.6, 0.22], ["Y", -0.22, -3.18, -1.37], ["Al", -0.1, 3.17, -1.4], ["Y", -1.73, 0.12, -3.01], ["O", 2.37, 1.17, -2.28], ["Y", 1.39, 0.11, 3.22], ["Al", -0.17, -3.1, 1.65], ["Y", -3.21, -1.47, 0.1]], "0": [["O", 2.12, -0.36, 0.84], ["O", 0.83, 2.12, -0.37], ["O", 0.36, -0.84, -2.12], ["O", -0.36, 0.84, 2.12], ["O", -2.12, 0.36, -0.84], ["O", -0.84, -2.12, 0.36], ["Y", 3.12, 1.53, 0.07], ["Y", 1.53, 0.07, 3.12], ["Y", 0.06, 3.12, 1.53], ["Y", -1.53, -0.07, -3.12], ["Y", -0.07, -3.12, -1.54], ["Y", -3.12, -1.53, -0.07], ["Al", 3.14, -1.52, 0.03], ["Al", -1.52, 0.03, 3.14], ["Al", -0.03, -3.14, 1.52], ["Al", 1.52, -0.03, -3.15]], "-1, not settled": [["O", 0.51, -0.79, -2.09], ["O", -2.09, 0.51, -0.79], ["O", -0.79, -2.09, 0.51], ["O", -0.32, 0.86, 2.13], ["O", 2.13, -0.32, 0.86], ["O", 0.86, 2.13, -0.32], ["Y", -0.08, -3.0, -1.48], ["Y", -3.0, -1.48, -0.08], ["Y", -1.48, -0.08, -3.0], ["Al", -1.47, 0.08, 3.18], ["Al", 3.18, -1.47, 0.08], ["Al", 0.08, 3.18, -1.47], ["Al", 1.6, 0.04, -3.13], ["Al", -3.13, 1.6, 0.04], ["Al", 0.04, -3.13, 1.6], ["Y", 1.58, 0.1, 3.14]]}}}, "notes": {"on all the methods": ["Charges from +2 to −2 were calculated, in a supercell of 80 atoms whose images lie 10.4 Å apart. There, at one mean-value k-point, away from Γ, VASP relaxed 68 defect structures with PBEsol, and then, with r²SCAN, the best at each charge that the defect held. A relaxation stops, often at its first step in the second functional, once it is predicted to gain under 4 meV more in the first or 8 meV in the second (16 after its first step), and that gain is counted. One that runs out of steps may have up to 50 meV left. The size correction (after Kumagai and Oba) uses a static permittivity of 11.2. Of the structures in PBEsol, 28 began from random distortions on the reported site, at charges of 0, −1 and −2, and three of these came to no usable end. Where PBEsol left other forms near the best there, the lowest few were relaxed in r²SCAN too. That stage found no clearly lower state that is counted. Each of two sites of Al had its own search through the charges. The numbers here are for the site Al1, on which the defect costs least in r²SCAN, to within 0.1 eV, in mid-gap.", "The levels on the other site are only for information, and are from r²SCAN's energies in the first supercell, counted from HSE06's valence-band top. On Al2 it costs 0.65 eV more in mid-gap, and has (+1/0) at 1.49 eV.", "An electron that might trap itself beside it wasn't sought.", "Only the nearest neighbours are listed, so longer bonds may be left out.", "An element's sites are numbered in the order in which the structure lists them.", "Every value leaves out spin–orbit coupling, which in r²SCAN hardly changes the host's gap.", "The host was relaxed with its symmetry kept. On a coarser k-mesh that both codes took, VASP's gap with the supercell's PAW files differs from our DFT code's in HSE06 by +0.012 eV (+0.2%).", "DD-RSH-CAM's share of exact exchange comes from the electronic permittivity in r²SCAN, and wasn't made self-consistent. Fitted to the screening in the random-phase approximation on r²SCAN's bands, its inverse range is 1.45 Å⁻¹.", "The search can still miss a lower structure. In 91 settled defects of a random sample, twelve further random starting structures at each charge that they held lowered the least energy at some Fermi level by over 0.1 eV in 11, in r²SCAN's first supercell. The median of those falls was 0.4 eV (17% of the gap), and the largest 1.9 eV. Counting unstable charges too, 27 of 424 states fell by over 0.1 eV. This record's values include no such further random structures.", "To scale any error here, 0.1 eV is 1.6% of this crystal's gap in HSE06. The tests and other runs of ours that the methods' notes cite mostly used earlier builds of the programs."], "on r²SCAN": ["Aligned by the mean electrostatic potential, HSE06's valence-band top lies 0.83 eV below r²SCAN's, and its conduction-band bottom 0.31 eV above r²SCAN's, whose gap is 5.12 eV with the supercell's settings. Unless it is said below, a deep level stays put while those edges move, so its depth changes by that edge's shift.", "With r²SCAN, VASP also relaxed the states that are stable or nearly so in a larger supercell, of 160 atoms whose images lie 12.0 Å apart, and corrected them likewise. That changed their energies by −0.01 eV at +1 with the hole trapped, −0.16 eV at 0, −0.23 eV at −1 and −0.34 eV at −2. The results include those changes, while the structures and the relaxation that follows a capture are the first cell's. Any other charge takes the change of the nearest one that was repeated without a trapped carrier. Counting from the valence-band top, the first cell alone gave (+1/0) at 1.11 eV; (0/−1) at 6.17 eV. Not all of that is settled. A still larger cell might move (+1/0) and the formation energy by up to as much again, either way.", "At the level (+1/0) the hole is localised on a pair of O that were 2.61 Å apart. Its energy is taken from the orbital that it empties, in the distorted cell with that orbital filled, since r²SCAN would spread it out, and moves with the valence-band top from r²SCAN to HSE06.", "At a charge of 0, it has 6 O at 2.31 Å, where Al had 6 O at 1.92 Å. At a charge of −1, with one unpaired electron and 75% of the atoms' spin on three Y, it has 6 O at 2.29 to 2.32 Å, where Al had 6 O at 1.92 Å. At a charge of +1 the defect has the localised hole. It is shared by two O, which close from 2.61 to 2.31 Å and hold 55% and 24% of its orbital.", "At a charge of +1 the defect can capture an electron from the conduction-band bottom, which frees 5.30 eV. The atoms then move, by 3.6 amu^½ Å in mass-weighted distance, and give 1.44 eV to phonons, so the emission peaks at 3.86 eV. Of that relaxation, 0.40 eV is the correction for the cell's size, mostly for the ions' polarisation beyond it. The motion and its forces are only those within the cell. By the forces that set off that motion, the phonons' mean energy is 64 meV, and so the Huang–Rhys factor is 22. That makes the band 0.71 eV wide at half its height in the cold, and 0.78 eV at 300 K. The two states' parabolas cross 2.6 eV up, which is the classical barrier to capture without light. Any error in HSE06's gap passes into these energies. Stiff modes rule the phonons' mean energy, so the Huang–Rhys factor is a lower bound. The electron is taken from its band's edge, though by this method it first traps itself in this crystal, by perhaps 0.25 eV, which would lower the zero-phonon line by as much. In our tests of an earlier version of this method in GaN, emission peaks were 0.15 to 0.9 eV too low, or 4 to 26% of its gap.", "Where La has a partly filled d or f shell, its levels are less sure, since r²SCAN misplaces such a shell.", "At a charge of −1, but for the move of the conduction-band bottom to HSE06's, electrons are bound hardly more deeply than in the perfect crystal, if at all, and may lie on the host. So that charge isn't counted. By this method a hole also traps itself in the perfect crystal, by 0.66 eV, so no more than the rest of its depth binds it to the defect. Whether a charge more negative than 0 is stable isn't known, since that turns on an energy that this method can't give.", "These numbers aren't settled, and are only for information. With the Fermi level at the valence-band top, the formation energy came out at 9.17 eV at a charge of −1 and 15.53 eV at −2. Counted from the valence-band top, the runs put the level (0/−1) at 6.10 eV.", "O₂ is taken as no richer than at 1000 K and 1 bar, and all else is at 0 K.", "The supercell's shape and volume were held, and the strain around this La reaches its images, so the formation energies may be too high or too low.", "HSE06 often makes so wide a gap too narrow, by a few tenths of an eV or, in the widest, by over 2 eV, so levels may lie further from one edge or both than is given, and one just inside the true gap may be missed. The edges' error also passes into the formation energies of charged states, and of those with a shallow or localised carrier.", "The chemical potentials rest on energies at 0 K in r²SCAN, by our DFT code, of the elements, the host and any competing phases, each relaxed within its symmetry and searched for lower magnetic states in small cells. Those phases were picked from lists of known and predicted crystals by earlier calculations and learned potentials' estimates, so one may have been missed. Unmeasured cells that seem to be only the host with a little of the guest weren't counted.", "The formation energy depends only on the difference between the two chemical potentials, and other pairs may give the same."], "on HSE06": ["Our DFT code then relaxed the perfect cell and eight of the defect's structures in HSE06, on the same lattice. The perfect cell's atoms moved by up to 0.01 Å, which gained 0.02 eV, and the defect's structures were given the same moves beforehand. The valence-band top and the gap of 6.28 eV are HSE06's by our DFT code for the crystal's own cell, whose atoms were relaxed likewise, but on a k-mesh and with its symmetry kept. That widened the gap by 0.03 eV.", "The study in r²SCAN has these doubts. At a charge of −1, but for the move of the conduction-band bottom to HSE06's, electrons are bound hardly more deeply than in the perfect crystal, if at all, and may lie on the host. So that charge isn't counted. By this method a hole also traps itself in the perfect crystal, by 0.66 eV, so no more than the rest of its depth binds it to the defect. Whether a charge more negative than 0 is stable isn't known, since that turns on an energy that this method can't give. The hybrid started only from its structures and what those became in the other hybrid, so a level beside a charge of −1 isn't settled here either.", "At a charge of +2 the last holes include some on the host's atoms, up to 4.3 Å from the guest. Their level of 0.24 eV is hardly deeper, if at all, than that of a hole in the perfect crystal, which we estimate at 0.20 eV. So that charge isn't counted. Whether a charge more positive than +1 is stable isn't known.", "At each structure's end our DFT code searched for a lower electronic state, with the net spin free. The atoms were held in that search, so it can miss a state that is lower only once they have moved. For the states that count it found none more than 0.03 eV lower.", "At a charge of +2 the defect was also relaxed from the structure and spin that it has in DD-RSH-CAM, which gave the state that counts, whose gain on relaxing is from there.", "With r²SCAN, VASP also relaxed the states that are stable or nearly so in a larger supercell, of 160 atoms whose images lie 12.0 Å apart, and corrected them likewise. That changed their energies by −0.01 eV at +1, −0.16 eV at 0, −0.23 eV at −1 and −0.34 eV at −2. HSE06 wasn't run in that cell, and its energies at those charges are given the same changes. A still larger cell might move a level by up to as much again, either way. Any other charge takes the change of the nearest one that was repeated without a trapped carrier. Where its own hole is spread and not trapped, that state takes the change of the one without it.", "As the Fermi level rises through the gap, the defect's charge seems to go from +2 to +1, then 0, then −1. (+2/+1) isn't settled, and came out 0.24 eV above the valence-band top and 6.04 eV below the conduction-band bottom. (+1/0) lies 0.39 eV above the valence-band top and 5.89 eV below the conduction-band bottom. (0/−1) isn't settled, and came out 6.14 eV above the valence-band top and 0.14 eV below the conduction-band bottom.", "Counting from the valence-band top, the study from r²SCAN's energies, in HSE06's gap of 6.25 eV on r²SCAN's structure, has (+1/0) at 0.96 eV; (0/−1) at 6.10 eV. That study's energy at a charge of +1 isn't plain r²SCAN's, whose self-interaction tends to spread a carrier. The trapped hole's energy is taken from its orbital, as calculated in the same structure without that carrier. Not all of that study's levels are settled.", "At a charge of 0, it has 6 O at 2.29 Å, where Al had 6 O at 1.93 Å. At a charge of +1, with one unpaired electron and 82% of the atoms' spin on two O, it has 6 O at 2.27 to 2.37 Å, where Al had 6 O at 1.93 Å. At a charge of −1, with one unpaired electron and 68% of the atoms' spin on three Y and one La, it has 6 O at 2.30 Å, where Al had 6 O at 1.93 Å. At a charge of +2, with two unpaired electrons and 81% of the atoms' spin on four O, it has 6 O at 2.27 to 2.39 Å, where Al had 6 O at 1.93 Å.", "The defect's own relaxation in HSE06 gained 0.15 eV at +2, 0.01 eV at +1, 0.04 eV at 0, 0.02 eV at −1 and 0.02 eV at −2. With self-interaction taken out, the study in r²SCAN traps a hole 0.96 eV from the valence-band top, at a charge of +1. Methods can differ by half an eV or more on such a carrier, even on one structure.", "At a charge of +1 the defect can capture an electron from the conduction-band bottom, which frees 5.89 eV. The atoms then move, by 3.6 amu^½ Å in mass-weighted distance, and give 1.50 eV to phonons, so the emission peaks at 4.39 eV. Of that relaxation, 0.35 eV is the correction for the cell's size, mostly for the ions' polarisation beyond it. The motion and its forces are only those within the cell. By the forces that set off that motion, the phonons' mean energy is 65 meV, and so the Huang–Rhys factor is 23. That makes the band 0.73 eV wide at half its height in the cold, and 0.80 eV at 300 K. The two states' parabolas cross 3.2 eV up, which is the classical barrier to capture without light. Any error in HSE06's gap passes into these energies. Stiff modes rule the phonons' mean energy, so the Huang–Rhys factor is a lower bound. This hybrid's light, as it's calculated here, wasn't checked against measurement.", "Where La has a partly filled d or f shell, its levels are less sure, since its starting structures and spins come from semilocal functionals, and a hybrid too can misplace such a shell. That near the valence-band top, and at so high a charge, (+2/+1) may not lie in the gap at all, given the error of the correction for the cell's size.", "HSE06 often makes so wide a gap too narrow, by a few tenths of an eV or, in the widest, by over 2 eV, so levels may lie further from one edge or both than is given, and one just inside the true gap may be missed.", "The search can miss holes that are trapped on separate anions, and the hybrid was given a further start for them only where its notes say so, on one choice of atoms. So a state with several holes may lie lower than any here, by some tenths of an eV or more, which would move or add levels on the valence band's side."], "on DD-RSH-CAM": ["Our DFT code then relaxed the perfect cell and eight of the defect's structures in DD-RSH-CAM, on the same lattice. The perfect cell's atoms moved by up to 0.02 Å, which gained 0.08 eV, and the defect's structures were given the same moves beforehand. The valence-band top and the gap of 8.08 eV are DD-RSH-CAM's by our DFT code for the crystal's own cell, whose atoms were relaxed likewise, but on a k-mesh and with its symmetry kept. That widened the gap by 0.01 eV. DD-RSH-CAM's share of exact exchange falls from 100% at short range to 29% at long range, which is the inverse of the crystal's electronic permittivity, and is half way between at 0.3 Å.", "The study in r²SCAN has these doubts. At a charge of −1, but for the move of the conduction-band bottom to HSE06's, electrons are bound hardly more deeply than in the perfect crystal, if at all, and may lie on the host. So that charge isn't counted. By this method a hole also traps itself in the perfect crystal, by 0.66 eV, so no more than the rest of its depth binds it to the defect. Whether a charge more negative than 0 is stable isn't known, since that turns on an energy that this method can't give. The hybrid started only from its structures, so a level beside a charge of −1 isn't settled here either.", "At each structure's end our DFT code searched for a lower electronic state, with the net spin free. The atoms were held in that search, so it can miss a state that is lower only once they have moved. For the states that count it found none more than 0.03 eV lower.", "With r²SCAN, VASP also relaxed the states that are stable or nearly so in a larger supercell, of 160 atoms whose images lie 12.0 Å apart, and corrected them likewise. That changed their energies by −0.01 eV at +1, −0.16 eV at 0, −0.23 eV at −1 and −0.34 eV at −2. DD-RSH-CAM wasn't run in that cell, and its energies at those charges are given the same changes. A still larger cell might move a level by up to as much again, either way. Any other charge takes the change of the nearest one that was repeated without a trapped carrier. Where its own hole is spread and not trapped, that state takes the change of the one without it.", "As the Fermi level rises through the gap, the defect's charge seems to go from +2 to +1, then 0, then −1, then −2. (+2/+1) lies 1.26 eV above the valence-band top and 6.82 eV below the conduction-band bottom. (+1/0) lies 1.59 eV above the valence-band top and 6.49 eV below the conduction-band bottom. (0/−1) isn't settled, and came out 7.40 eV above the valence-band top and 0.67 eV below the conduction-band bottom. (−1/−2) isn't settled, and came out 7.65 eV above the valence-band top and 0.43 eV below the conduction-band bottom.", "Counting from the valence-band top, the study from r²SCAN's energies, in HSE06's gap of 6.3 eV, has (+1/0) at 0.96 eV; (0/−1) at 6.10 eV. That puts (+1/0) 5.30 eV and (0/−1) 0.16 eV below HSE06's conduction-band bottom. That study's energy at a charge of +1 isn't plain r²SCAN's, whose self-interaction tends to spread a carrier. The trapped hole's energy is taken from its orbital, as calculated in the same structure without that carrier. Not all of that study's levels are settled.", "At a charge of 0, it has 6 O at 2.29 Å, where Al had 6 O at 1.92 Å. At a charge of +1, with one unpaired electron and 70% of the atoms' spin on one O, it has 6 O at 2.28 to 2.37 Å, where Al had 6 O at 1.92 Å. At a charge of −1, with one unpaired electron and 69% of the atoms' spin on three Y and one La, it has 6 O at 2.29 to 2.32 Å, where Al had 6 O at 1.92 Å. At a charge of +2, with two unpaired electrons and 68% of the atoms' spin on two O, it has 6 O at 2.23 to 2.44 Å, where Al had 6 O at 1.92 Å. At a charge of −2, with two unpaired electrons and 68% of the atoms' spin on six Y and one La, it has 6 O at 2.31 Å, where Al had 6 O at 1.92 Å.", "The defect's own relaxation in DD-RSH-CAM gained 1.29 eV at +2, 0.07 eV at +1, 0.05 eV at 0, 0.04 eV at −1 and 0.05 eV at −2. With self-interaction taken out, the study in r²SCAN traps a hole 0.96 eV from the valence-band top, at a charge of +1. Methods can differ by half an eV or more on such a carrier, even on one structure.", "At a charge of +1 the defect can capture an electron from the conduction-band bottom, which frees 6.49 eV. The atoms then move, by 3.8 amu^½ Å in mass-weighted distance, and give 1.79 eV to phonons, so the emission peaks at 4.70 eV. Of that relaxation, 0.33 eV is the correction for the cell's size, mostly for the ions' polarisation beyond it. The motion and its forces are only those within the cell. By the forces that set off that motion, the phonons' mean energy is 64 meV, and so the Huang–Rhys factor is 28. That makes the band 0.80 eV wide at half its height in the cold, and 0.87 eV at 300 K. The two states' parabolas cross 3.1 eV up, which is the classical barrier to capture without light. Any error in DD-RSH-CAM's gap passes into these energies. Stiff modes rule the phonons' mean energy, so the Huang–Rhys factor is a lower bound. This hybrid's light, as it's calculated here, wasn't checked against measurement.", "Where La has a partly filled d or f shell, its levels are less sure, since its starting structures and spins come from semilocal functionals, and a hybrid too can misplace such a shell.", "In the study in r²SCAN, the last hole at a charge of +2 is bound hardly more deeply, if at all, than one that traps itself in the perfect crystal, which gains 0.66 eV with its self-interaction avoided. So it may belong or pass to the host, and that charge may not be stable. In our tests on oxides of Zn, Cd or main-group metals, DD-RSH-CAM's gap was usually wider than the measured one, in nine of them by 0.7 eV on average. So this gap may be too wide, and levels may lie nearer one edge or both than is given.", "The search can miss holes that are trapped on separate anions, and the hybrid was given a further start for them only where its notes say so, on one choice of atoms. So a state with several holes may lie lower than any here, by some tenths of an eV or more, which would move or add levels on the valence band's side.", "This La has its usual valence at a charge of 0, so at −2 the last electrons may be trapped on the host's atoms beside it."]}, "run_times": ["HSE06 single point, with a search for lower states, in our DFT code, 2 runs (80 atoms): 205 to 316 s each on 8 vCPUs (AMD EPYC, Intel Xeon).", "HSE06 relaxation, with a search for lower states, in our DFT code, 9 runs (80 atoms): 130 to 3,561 s each on 8 vCPUs (AMD EPYC, Intel Xeon).", "HSE06 band edges of the host in our DFT code (80 atoms): 66 s on 16 vCPUs (AMD EPYC).", "HSE06 relaxation of the host's own cell in our DFT code (80 atoms): 94 s on 8 vCPUs (AMD EPYC).", "HSE06 band edges of the host in our DFT code (80 atoms): 434 s on 8 vCPUs (Intel Xeon).", "DD-RSH-CAM single point, with a search for lower states, in our DFT code, 2 runs (80 atoms): 325 to 425 s each on 8 vCPUs (AMD EPYC, Intel Xeon).", "DD-RSH-CAM relaxation, with a search for lower states, in our DFT code, 9 runs (80 atoms): 237 to 8,144 s each on 8 vCPUs (AMD EPYC, Intel Xeon).", "DD-RSH-CAM band edges of the host in our DFT code (80 atoms): 80 s on 16 vCPUs (AMD EPYC).", "DD-RSH-CAM relaxation of the host's own cell in our DFT code (80 atoms): 570 s on 8 vCPUs (Intel Xeon).", "DD-RSH-CAM band edges of the host in our DFT code (80 atoms): 540 s on 8 vCPUs (Intel Xeon).", "HSE06 single point of a reference in our DFT code, 2 runs (1 to 4 atoms): 11 to 67 s each on 8 vCPUs (AMD EPYC).", "r²SCAN single point, with a search for lower states, in our DFT code, 4 runs (80 atoms): 51 to 123 s each on 8 vCPUs (AMD EPYC, Intel Xeon).", "r²SCAN single point of a reference in our DFT code, 2 runs (1 to 4 atoms): 3 to 5 s each on 8 vCPUs (AMD EPYC)."]}